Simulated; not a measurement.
{"formula": "AuAlSe2", "space_group": "C2", "property": "refractive index and optical absorption", "method": {"name": "r²SCAN+rVV10 by independent particles, moved to HSE06's gap, without excitons, local fields, phonons or spin–orbit coupling", "program": "dft", "known_error": "In our tests on 54 crystals with direct gaps over 1.2 eV, it missed the refractive index measured below the gap by 3% on average, while Abbe numbers were about a quarter too high, and absorption near the edge was often only half the measured."}, "notes": ["Local fields would lower the index and the absorption most for light polarised perpendicular to its layers. In our tests on four layered semiconductors, that index less the one within the layers was 0.2 to 0.6 too high, so a large birefringence may be half the real one, and a small one many times too small or of the wrong sign. If p, d or f levels of Au form a band edge, spin–orbit coupling mixes them, which can brighten a weak or forbidden transition, though not one that parity forbids, and can shrink the spread between polarisations.", "The onsets share the error of HSE06's gap. In our tests on 150 semiconductors to which it gave 1 to 4 eV, HSE06 missed the measured gap by 0.3 eV on average, and was up to about 1 eV too narrow in ionic ones.", "Coordinates of k are in the reciprocal axes of the conventional cell.", "The remaining notes are on the crystal's structure and ground state.", "The gap in r²SCAN+rVV10 is typically 20 to 30% too narrow, by our tests."], "caution": "Some of these results are doubtful; see the notes after them.", "values": {"refractive_index_at_long_wavelengths": 2.64, "electronic_permittivity": 6.96, "refractive_index_at_589_nm": 2.84, "refractive_index_at_589_nm_by_polarisation": {"at 18° from a": 2.64, "along b": 2.76, "at 16° from c": 3.08}, "birefringence_at_long_wavelengths": 0.357, "birefringence_at_589_nm": 0.439, "abbe_number": null, "onset_of_direct_absorption_at_1_per_μm_eV": 2.82, "onset_above_band_gap_eV": 0.34, "onset_of_direct_absorption_at_10_per_μm_eV": 3.44, "direct_absorption_at_589_nm_per_μm": 0, "efficiency_of_an_ideal_solar_cell_0.5_μm_thick_by_direct_absorption_percent": 6.6}, "structure": {"cell": {"a": 14.984, "b": 3.93, "c": 6.578, "beta": 91.13}, "sites": [["Au", "4c", 0.1166, 0, 0.022], ["Al", "4c", 0.0939, 0.2883, 0.6459], ["Se", "4c", 0.0614, 0.3864, 0.2815], ["Se", "4c", 0.1857, 0.7887, 0.7143]], "relaxed_in": "r²SCAN+rVV10", "starting_structure": "a calculated one from the Alexandria database"}, "ground_state": {"method": "r²SCAN+rVV10", "program": "dft", "energy_above_hull_meV_per_atom": 75, "magnetic_order": "none"}, "notes_on_the_results": {"notes": ["Every transition is moved up by 0.42 eV, which makes the least direct gap 2.65 eV, as in HSE06. The band gap in HSE06 is 2.47 eV, and without phonons nothing is absorbed between the two.", "The transition across r²SCAN+rVV10's least direct gap, at a point near k = (0.1, 0, 0.4), is weak: its Kane energy 2|p|²/m is 0.09 eV, as a mean over polarisations. The first transition at that point whose mean Kane energy is 1 eV or more lies 0.86 eV higher.", "Some polarisation reaches 1 per μm at 2.68 eV, and at 3.03 eV all of them do, a spread of 0.36 eV. The first polarisation lies along b and the last at 20° from a, 90° apart.", "Up to 10 eV, the mean ε₂, smoothed by 0.1 eV, has a peak of 13 at 5.1 eV.", "The mean index rises by 0.1836 from 656 to 486 nm, for an Abbe number of 10.0, which doesn't count, since the crystal absorbs at or near those wavelengths.", "Sunlight (AM1.5G) offers 6.5 mA/cm² above the band gap of 2.47 eV, of which a film 500 nm thick on a mirror, with no reflection at its front, absorbs 3.3 by direct transitions. With only the radiative loss of a perfect absorber with that gap, a film's efficiency would be 6.6%.", "Spin–orbit coupling, which is left out, narrows the least direct gap by 0.14 eV, and may move the onsets by as much.", "The remaining notes are on the crystal's structure and ground state.", "The crystal's relaxation began in space group P1 with 8 atoms in the primitive cell, and ended within 0.03 Å of the higher symmetry of space group C2.", "Another structure of this formula, one built by analogy with a form of AuAlTe₂, in space group Ibam, lies 74 meV per atom below the crystal."]}, "run_times": {"this_property": ["HSE06 single point with band energies (8 atoms, 54 k-points, bands at 9 k-points): 31 s on 16 vCPUs (Intel Xeon).", "r²SCAN+rVV10 single point with independent-particle optics (8 atoms, 84 k-points, 91 bands, k·p interpolation between the k-points): 2.0 min on 4 vCPUs (Intel Xeon).", "r²SCAN+rVV10 single point with independent-particle optics (8 atoms, 84 k-points, 1 k-point for the optics, 15 empty bands): 77 s on 4 vCPUs (Intel Xeon).", "Together these used 22 vCPU-minutes."]}}